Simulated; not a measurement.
{"formula": "UO2(SO4)", "space_group": "P2_1/c", "property": "spin–orbit splittings at the band edges", "method": {"name": "r²SCAN with spin–orbit coupling", "program": "dft", "known_error": "In our tests on 11 semiconductors with no atom heavier than tellurium, r²SCAN's split-off energies were typically 5% under the measured ones (in Carrier and Wei, arXiv:cond-mat/0403409), while its gaps are usually too narrow, and its spin splittings have had only one test against measurement (Sakano et al., arXiv:1205.3005)."}, "notes": ["The bands, and so the gap, were made self-consistent with spin–orbit coupling, with no atom moved.", "The crystal has an inversion, which with time reversal keeps every level twofold, so no band's spins are split.", "Coordinates of k are in the reciprocal axes of the conventional cell.", "The remaining notes are on the crystal's structure and ground state.", "Where empty 5f levels set the gap, that in r²SCAN can be far narrower than a hybrid functional's, and we haven't tested it against measurement.", "With spin–orbit coupling a gap in r²SCAN is usually too narrow, so it needn't be nearer the real one than the gap without."], "structure": {"cell": {"a": 6.776, "b": 5.829, "c": 12.9, "beta": 102.8}, "sites": [["U", "4e", 0.1818, 0.2562, 0.3377], ["S", "4e", 0.2823, 0.5423, 0.6038], ["O", "4e", 0.0981, 0.5252, 0.2719], ["O", "4e", 0.1116, 0.705, 0.5938], ["O", "4e", 0.2522, 0.509, 0.8993], ["O", "4e", 0.257, 0.1488, 0.1748], ["O", "4e", 0.2872, 0.0505, 0.9985], ["O", "4e", 0.4724, 0.6637, 0.6475]], "relaxed_in": "r²SCAN", "starting_structure": "a calculated one from the Materials Project"}, "values": {"r²SCAN_gap_without_the_coupling_eV": 2.42, "r²SCAN_gap_with_the_coupling_eV": 2.04, "valence_top_at": "near k = (0.35, 0, 0.27)", "conduction_bottom_at": "Γ", "valence_spin_splitting_meV": 0, "valence_spin_splitting_coefficient_α_eV_Å": 0, "conduction_spin_splitting_meV": 0, "conduction_spin_splitting_coefficient_α_eV_Å": 0}, "ground_state": {"method": "r²SCAN", "program": "dft", "energy_above_hull_meV_per_atom": 0, "magnetic_order": "none"}, "notes_on_the_results": {"notes": ["Without the coupling, the conduction edge at Γ has three levels within 3.3 meV. With it, the second pair of levels there lies 80 meV higher than the first, and the third 84 meV higher. The closest fit to one threefold level has a split-off energy of 82 meV. That doesn't count as a value, since they may be unrelated f levels of U.", "Without the coupling, the valence edge isn't a threefold level that lies clear of the other bands, so it gets no split-off energy."]}, "run_times": {"this_property": ["r²SCAN+SOC single point with band energies (32 atoms, 24 k-points, with a search for the band edges over many further k-points): 32 min on 16 vCPUs (AMD EPYC)."]}}